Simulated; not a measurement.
{"step": "Ru(tmm)(CO)3* → Ru(CH2C(CH)CH2)(CO)3* + H*", "covered_by": "tmm*, 4 in the cell, or 2.4 a nm²", "abbreviations": {"tmm": "trimethylenemethane, C4H6"}, "face": "CsCl-type RuSi(110)", "about": "Part of a network of reactions for the thermal atomic layer deposition of RuSi on itself. The slab was cut from the crystal at rev-vdW-DF2's lattice (a = 2.931 Å), and is 6.3 Å thick, with its lowest 50% of atoms held and Ru and Si outermost. In rev-vdW-DF2 it had the lowest surface energy of 8 endings of 5 low-index faces that aren't polar, each in its smallest cell, at chemical potentials midway between those of the film's equilibria with its two neighbouring solids. In rev-vdW-DF2's tests of this slab with Cl, CO and an adatom, a finer k-mesh than the energies' moved an energy of adsorption by up to 0.03 eV (1.5%), a wider cell (where the site was the same) by 0.02 eV (1.1%), and more held layers by 0.04 eV (2.2%), where the percentages are of those energies' mean size. The film is taken to be this form of the crystal, though it may grow in another, or be amorphous.", "method": "Plane-wave PAW DFT in our DFT code. rev-vdW-DF2 made the structures and vibrations, from starts that learned potentials proposed, and r²SCAN+rVV10, optB88-vdW and RPBE are single points on those structures. optB88-vdW is close kin to rev-vdW-DF2, so their agreement shows little. RPBE has no dispersion, so it binds large fragments too weakly, to the slab and to each other. A star marks what is adsorbed. Energies are electronic, with no zero-point energy unless they say so. PET-MAD ran with D3 dispersion. The slab is Ru56Si56, with its lowest 56 atoms held, in a cell of 1.70 nm² by 27.5 Å, with a dipole correction. Its k-mesh is 2×2 shifted for structures and 3×3 for energies, which are extrapolated from a Gaussian smearing of 0.2 eV. Each energy had a search for lower electronic states. rev-vdW-DF2's also tested for a magnet, and the other methods have spin only where it found one. In a bond or a structure the slab's atoms are marked (s) and the layer's (l), and z is from the slab's highest atom under the layer alone. Atoms count as bonded within 1.22 times the sum of their covalent radii plus 0.1 Å, and hollows of different stacking aren't told apart. Wavenumbers are with the slab held still, so by the reduced mass the stretch of a bond to one of its atoms is too low, by up to about half where that atom is much the lighter. The layer is held still too, so the stretch of a heavy atom's bond to one of its light atoms can be several times too low. The layer's copies are spectators, and whatever the equation names is added to them. Every structure has that same count, which stay whole on the slab but are arranged anew, and its energy is taken against the layer alone, as its own search arranged it, which needn't be the lowest way. What is added can squeeze the spectators into the rest of a small cell, which can cost more than on a wide face at this coverage. Only a metal atom that is added, bare or in a complex, may bond to spectators, and not if one of its ligands is their like. Any other bond to one counts as another species, and so as another step. Whether such a layer would form, or last at a process's temperature, isn't tested here. Each reactant and product is at its lowest found, in a cell of its own with the whole layer. But Ru(tmm)(CO)3* was sought by landing the free molecule, so a lower form may lie behind a barrier. A path may pass through such a form, and the values still count from the given one.", "the_layer_alone_in_rev-vdW-DF2": {"copies_by_their_bonds": {"C to 1 Ru (×2); C to 1 Si": 4}}, "search": "The learned potential PET-MAD began 18 scans and 40 guesses with the bonds half made, tried tops in 64 further arrangements of the spectators, and refined the lowest. DFT tried 2 of its lowest paths, and a lower one may exist. Moves between sites, of the spectators too, are taken to be faster than the step.", "known_errors": ["Against 15 barriers of small molecules on Ru, Rh, Ir and NiAl, derived from measurements (three are those of functionals that match molecular beams, one of them RPBE), the mean absolute error was 0.41 eV (46% of the mean size) in rev-vdW-DF2, 0.50 (55%) in r²SCAN+rVV10, 0.35 (39%) in optB88-vdW and 0.16 (18%) in RPBE. On average rev-vdW-DF2 put the 7 from the gas 0.56 eV (77%) too low, the 5 splittings on the surface 0.29 eV (31%) too low and the 3 recombinations 0.28 eV (22%) too high. In rev-vdW-DF2, 29 differences between them of over 0.2 eV (0.87 on average) were 58% off, and 86% had the right sign. So rev-vdW-DF2 missed our pass mark (0.2 eV and 25%, with differences under 50% off and 85% right in sign). RPBE met it. Trends between faces are barely tested. No measured case had a halogen, a precursor or a large ligand, or was on Mo or a silicide.", "In all 26 whole reactions that were checked against tabulated enthalpies (of metal halides, carbonyls and RuO₄), all four methods put the way from the gaseous precursor to the film too far uphill, by a mean 1.6 to 1.9 eV a molecule (47% to 57% of the mean size). Their spread doesn't show this error, and how it's shared among the steps is unknown.", "That check is of clean faces. Among spectators only two values were checked, water's binding among O on Ru and CO's barrier to burning among O on Rh (with 0.44 of a layer, against the measured 0.5), and the mean absolute error was 0.18 eV (20% of the mean size) in rev-vdW-DF2, 0.33 (37%) in r²SCAN+rVV10, 0.18 (21%) in optB88-vdW and 0.27 (30%) in RPBE. These are too few for a pass.", "A lower arrangement may exist. A fragment that is no step's reactant has seldom had such a start.", "Of 161 random states and tops on covered faces, a search twice as long from another seed found one lower by over 0.1 eV for 29 (18%), by 1.12 eV at most, and only a higher one for 25. It found one for 1 of the 2 that had none.", "In 14 random cases with no spin in the narrower cells, VASP's r²SCAN+rVV10 gave the saddles' heights over their two ends within 0.008 eV of this program's on average (1.0% of their mean size), and 0.04 eV at worst."], "outcome": "The top is a saddle that was converged on DFT's forces, with a negative curvature along its mode. DFT relaxations from its two sides gave the structures before and after it. Those could stop at 0.05 eV/Å, so either may be a shelf and no true minimum.", "top_above_the_reactants_eV": {"covered": {"rev-vdW-DF2": 1.22, "r²SCAN+rVV10": 1.19, "optB88-vdW": 1.34, "RPBE": 2.29, "range": "1.10 eV, 73% of their mean size (0.15 eV without RPBE)"}, "clean": {"rev-vdW-DF2": 0.9, "r²SCAN+rVV10": 0.97, "optB88-vdW": 1.0, "RPBE": 1.24}}, "top_above_the_free_molecule_eV": {"covered": {"rev-vdW-DF2": 0.65, "r²SCAN+rVV10": 0.55, "optB88-vdW": 0.58, "RPBE": 2.59, "range": "2.04 eV, 187% of their mean size (0.10 eV without RPBE)", "signs": "agree"}, "clean": {"rev-vdW-DF2": 0.43, "r²SCAN+rVV10": 0.35, "optB88-vdW": 0.44, "RPBE": 1.69}}, "rise_of_the_top_from_the_clean_face_eV": {"rev-vdW-DF2": 0.22, "r²SCAN+rVV10": 0.2, "optB88-vdW": 0.14, "RPBE": 0.9, "range": "0.76 eV, 208% of their mean size (0.08 eV without RPBE)", "signs": "agree"}, "rates": {"about": "By transition-state theory, at kT/h over the highest in free energy of the top and the two sides, with no tunnelling, diffusion or count of equivalent paths. Where two fragments meet, a constant is per site, and is to be multiplied by both coverages. The adsorbate's atoms vibrate harmonically on a rigid slab, with imaginary modes and those under 50 cm⁻¹ raised to that, which understates the entropy of what is loosely bound. They leave out the layer's own vibrations and the entropy of its arrangements. The products apart have no energy here, so no rise to them is counted.", "°C": [200, 300, 400], "forward": {"rev-vdW-DF2_zero_point_change_to_the_top_eV": -0.16, "rev-vdW-DF2_prefactor_over_the_top_at_300_°C_per_s": "1.1e+12", "log10_rate_constant_per_s": {"rev-vdW-DF2": [0.8, 2.8, 4.2], "r²SCAN+rVV10": [1.1, 3.0, 4.4], "optB88-vdW": [-0.5, 1.7, 3.3], "RPBE": [-10.7, -6.7, -3.9], "range": [11.8, 9.7, 8.3], "range_without_RPBE": [1.6, 1.3, 1.1]}}, "from_the_gas": {"about": "Of an ideal gas that is trapped at every collision, and then either leaves or takes this step, on 15 sites a nm². It assumes a free way to where the path begins, which may be a ready hole in the layer, so the real chance may be orders of magnitude lower.", "collisions_per_site_and_s_at_10_Pa": [5200.0, 4700.0, 4400.0], "log10_chance_per_collision_if_the_way_in_is_free": {"rev-vdW-DF2": [-10.7, -9.6, -8.7], "r²SCAN+rVV10": [-9.7, -8.7, -8.0], "optB88-vdW": [-10.0, -8.9, -8.2], "RPBE": [-31.4, -26.6, -23.2], "range": [21.7, 17.9, 15.2], "range_without_RPBE": [1.0, 0.9, 0.7]}}}, "in_rev-vdW-DF2": {"apart": {"Ru(tmm)(CO)3*": "it lies clear of the slab"}, "along_the_path": {"before": {"eV_against_the_top_on_the_structures_mesh": -1.13, "parting_C9–H11_Å": 1.1, "bonded": "it lies clear of the slab"}, "top": {"eV_against_the_top_on_the_structures_mesh": 0.0, "parting_C9–H11_Å": 1.75, "bonded": "C to 1 Ru; H to 1 Ru"}, "after": {"eV_against_the_top_on_the_structures_mesh": -0.08, "parting_C9–H11_Å": 2.24, "bonded": "C to 1 Ru; H to 1 Ru and 1 Si"}}, "at_the_top": {"bonds_to_the_slab_Å": {"C9–Ru(s)": [2.17], "H11–Ru(s)": [1.64]}, "own_bonds_Å": {"Ru1–C2": 2.21, "Ru1–C5": 2.11, "C2–C5": 1.45, "Ru1–C6": 2.23, "C5–C6": 1.44, "Ru1–C9": 2.49, "C5–C9": 1.42, "Ru1–C12": 1.9, "C12–O13": 1.15, "Ru1–C14": 1.93, "C14–O15": 1.16, "Ru1–C16": 1.92, "C16–O17": 1.15}, "bader_charge_e": -0.36, "bader_charges_e": {"Ru1": 0.82, "C2": -0.16, "C5": -0.08, "C6": -0.18, "C9": -0.27, "C12": 0.95, "O13": -1.11, "C14": 0.91, "O15": -1.13, "C16": 0.93, "O17": -1.12}, "work_function_eV": {"the_layer_alone": 4.06, "with_it": 4.34}, "wavenumbers_cm-1": "651i 28 38 44 66 67 77 82 89 99 124 205 249 271 371 382 397 414 435 444 446 460 467 483 520 532 540 594 743 770 800 853 881 906 967 976 1034 1157 1314 1366 1433 1448 1856 1961 1976 2035 2992 3032 3037 3105 3118", "to_the_nearest_spectators_Å": ["H10–H(l) 2.12", "C6–H(l) 2.39", "C6–H(l) 2.47"], "structure_Å": "Ru1 0.00 0.00 3.81; C2 -0.82 2.05 3.99; H3 -0.27 2.68 4.69; H4 -1.91 2.10 4.07; C5 -0.22 1.79 2.70; C6 1.20 1.58 2.79; H7 1.78 2.18 3.49; H8 1.71 1.26 1.87; C9 -0.97 1.03 1.76; H10 -2.03 0.97 2.02; H11 -0.03 -0.22 0.98; C12 0.99 0.07 5.43; O13 1.61 0.15 6.40; C14 0.80 -1.65 3.21; O15 1.27 -2.68 2.96; C16 -1.55 -0.85 4.57; O17 -2.48 -1.32 5.07; Ru(s) -0.59 0.60 -0.33; H(l) -2.59 3.01 2.05; H(l) 3.58 1.43 2.58; H(l) 1.38 4.02 2.40"}}, "notes": ["In RPBE the reactant lies above the free molecule at this structure, so barriers and rates from that state mean little there."], "run_times": ["a search for a fragment's layers with the learned potential PET-MAD (202 atoms): 4,548 s on 16 vCPUs (AMD EPYC).", "anneals by molecular dynamics, and relaxations with a learned potential, and not DFT (152 atoms): 124 s on one shared H100.", "relaxations with a learned potential, and not DFT (152 atoms): 2 s on one shared H100.", "rev-vdW-DF2 relaxation of a slab in our DFT code, 5 runs (152 atoms): 267 to 327 s each on 16 vCPUs (AMD EPYC).", "rev-vdW-DF2 single point on a slab in our DFT code, with a search for lower electronic states, 4 runs (152 to 169 atoms): 83 to 837 s each on 16 vCPUs (AMD EPYC).", "a search for a fragment's poses with the learned potential PET-MAD (129 atoms): 1,008 s on 16 vCPUs (AMD EPYC).", "a search for a step's saddles with the learned potential PET-MAD, 2 runs (129 to 169 atoms): 1,574 to 2,469 s each on 16 vCPUs (AMD EPYC).", "a search for a fragment's poses among spectators with the learned potential PET-MAD (169 atoms): 1,068 s on 16 vCPUs (AMD EPYC).", "rev-vdW-DF2 search for a saddle and its ends in our DFT code, with the learned potential PET-MAD choosing the steps (169 atoms): 2,143 s on 16 vCPUs (AMD EPYC).", "r²SCAN+rVV10 single point on a slab in our DFT code, with a search for lower electronic states, 2 runs (152 to 169 atoms): 448 to 471 s each on 16 vCPUs (AMD EPYC).", "optB88-vdW single point on a slab in our DFT code, with a search for lower electronic states, 2 runs (152 to 169 atoms): 157 to 167 s each on 16 vCPUs (AMD EPYC).", "RPBE single point on a slab in our DFT code, with a search for lower electronic states, 2 runs (152 to 169 atoms): 115 to 155 s each on 16 vCPUs (AMD EPYC, Intel Xeon).", "rev-vdW-DF2 force constants of an adsorbate by finite differences in our DFT code, 3 runs (169 atoms): 1,522 to 1,823 s each on 16 vCPUs (AMD EPYC)."]}